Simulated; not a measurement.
{"formula": "NiRh6Ir2", "space_group": "P-1", "property": "electric field gradients and quadrupole couplings", "method": {"name": "r²SCAN", "program": "our DFT code", "known_error": "These runs use our DFT code's usual PAW data, as the ground state did."}, "notes": ["The gradients are for atoms at rest. Vzz is the tensor's principal value of largest size. A coupling is the size of eQVzz/h, for the isotope's tabulated quadrupole moment Q (Stone, IAEA, INDC(NDS)-0833, 2021). A site's number counts its element's sites in the structure's order.", "Spin–orbit coupling is left out, which can move the gradients at and beside Ir. In our tests it moved some heavy elements' by next to nothing, and Bi's in Bi₂Se₃ by over half.", "The gradients are those of the magnetic state, whose order, uneven filling of the orbitals or slight distortion can give a site a gradient or an asymmetry that the structure's symmetry forbids. Where it makes a site's atoms differ, the largest is given. An NQR line leaves out the hyperfine field of that order, which would split it.", "The remaining notes are on the crystal's structure and ground state.", "r²SCAN can give a metal moments that are too large, or that the real one lacks, and can choose the wrong order."], "caution": "Some of these results are doubtful; see the notes after them.", "values": {"sites": {"Ni": {"Vzz_1e21_V_per_m2": 0.32, "asymmetry": 0.97, "isotope": "61Ni", "quadrupole_coupling_size_MHz": 1.25, "highest_NQR_line_MHz": 0.713}, "Rh1": {"Vzz_1e21_V_per_m2": -1.14, "asymmetry": 0.56}, "Rh2": {"Vzz_1e21_V_per_m2": -1.01, "asymmetry": 0.77}, "Rh3": {"Vzz_1e21_V_per_m2": 2.75, "asymmetry": 0.45}, "Ir": {"Vzz_1e21_V_per_m2": -2.76, "asymmetry": 0.45, "Vzz_axis": "at 14° to its shortest bond (to Ni)", "isotope": "191Ir", "quadrupole_coupling_size_MHz": 54.4, "highest_NQR_line_MHz": 28.1}}}, "structure": {"cell": {"a": 4.646, "b": 4.653, "c": 6.709, "alpha": 96.59, "beta": 96.65, "gamma": 119.94}, "sites": [["Ni", "1a", 0, 0, 0], ["Rh", "2i", 0.1117, 0.4395, 0.3296], ["Rh", "2i", 0.2197, 0.2184, 0.6708], ["Rh", "2i", 0.3356, 0.6724, 0.9984], ["Ir", "2i", 0.4374, 0.1069, 0.3301]], "relaxed_in": "r²SCAN", "starting_structure": "a calculated one from the Alexandria database"}, "ground_state": {"method": "r²SCAN", "program": "our DFT code", "energy_above_hull_meV_per_atom": 54, "magnetic_order": "ferromagnetic", "kind_of_order_is_decided_in_this_method": false}, "notes_on_the_results": {"notes": ["By Löwdin's projections in our DFT code, Ir's d orbitals hold 7.83 electrons, and dxy + dx²−y² − (dxz + dyz)/2 − dz² is −0.06, with z along the axis of Vzz. These counts move charge from anions to cations, so they compare only between sites with like neighbours, and to about 0.03 electron. A positive imbalance makes Vzz more positive, but uneven p orbitals, which aren't counted, often outweigh it.", "The gradient at Ir is less sure than the known error says.", "The gradient at Ni is less sure than the known error says. In our repeats of gradients over 0.3 × 10²¹ V/m² that passed our other checks, our DFT code's and VASP's sizes differed by over a quarter at 17 of 48 sites of Ni, against 4% of the sites of most other elements.", "At Ni, Rh1, Rh2 and Rh3, a coarser mesh of k-points may change the gradient by up to a quarter, or by 0.04 × 10²¹ V/m² where it is small.", "Where the asymmetry is near 1, Vzz's sign and axis say little.", "The remaining notes are on the crystal's structure and ground state.", "The magnetic order is undecided, since the lowest states are too close to rank with confidence."]}, "run_times": {"this_property": ["Our DFT code, r²SCAN single point with electric field gradients (9 atoms, 3,564 k-points, spin-polarised): 4.4 min on 60 vCPUs (Intel Xeon).", "Our DFT code, r²SCAN single point with electric field gradients on a coarser k-mesh as a check (9 atoms, 1,764 k-points, spin-polarised): 4.1 min on 16 vCPUs (Intel Xeon).", "Our DFT code, r²SCAN single point (9 atoms, 880 k-points, spin-polarised): 3.0 min on 16 vCPUs (AMD EPYC).", "Together these used 6.3 vCPU-hours."]}}